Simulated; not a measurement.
{"formula": "BaPu2F8", "space_group": "P-1", "property": "relaxed structure and formation energy", "method": {"name": "r²SCAN", "program": "dft", "known_error": "On compounds of Pa to Cm in our tests, with or without rVV10, it missed over 50 measured formation enthalpies by 0.07 to 0.08 eV per atom and 147 volumes by 2.2% on average."}, "notes": ["A learned potential took the relaxation's first steps, and DFT finished it. No distortion of lower symmetry was looked for, except any that an order of spins or orbitals brings, so the crystal may be unstable against one.", "The values with spin–orbit coupling rest on a further run, with no atom moved and the spins started along c. All the others leave it out. With Pa to Cm we haven't tested the coupling's effect on the formation energy against measurement, and it can differ much between functionals and between programs.", "The hull is built from a list of measured and predicted phases of these elements, in the same method. Most of those were relaxed by a learned potential and then loosely by DFT, which in a few left the potential's cell as it was.", "In our tests the cohesive energies of Th to Cm missed by up to 1 eV per atom.", "The density takes Pu's mass number as 244.", "A label such as F1 counts that element's sites, in the structure's order.", "The formation energy is relative to bcc Ba, distorted δ-Pu (not its usual form, antiferromagnetic in r²SCAN, unlike the real metal) and F₂ molecules.", "A partly filled 5f shell has several states in r²SCAN, and a calculation can end in one that is up to 0.1 eV per atom above the lowest, with another gap and another ranking of the magnetic orders. An order of the 5f electrons can distort a crystal far more here than it really does: in our tests it strained a cubic one by 3.5%.", "The moments on plutonium are the spins alone, without the orbital moment, which opposes the spin and is usually as large or larger. The real moments on plutonium, and their order, may be quite different, or they may vanish. With five 5f electrons plutonium's real moment is about 1 μB at most, and with six it is zero, so a larger spin here doesn't mean a larger real moment.", "Plutonium has no stable isotope, so this crystal is radioactive.", "Its gap is called direct or indirect in the zone of the magnetic cell, which is twice as large as the crystal's primitive cell and folds its bands. r²SCAN puts the filled 5f levels of plutonium too high and the empty ones too low, so the real gap may be much wider than r²SCAN's, as it was by 1.5 to 2 eV in our tests of three dioxides.", "With spin–orbit coupling a gap in r²SCAN is usually too narrow, so it needn't be nearer the real one than the gap without.", "r²SCAN can choose the wrong magnetic order, or give one to a crystal that really has none."], "caution": "Some of these results are doubtful; see the notes after them.", "values": {"formation_energy_eV_per_atom": -4.162, "energy_above_hull_meV_per_atom": 29, "cohesive_energy_eV_per_atom": 5.58, "band_gap_eV": 0.78, "gap_is_direct": true, "least_direct_gap_eV": 0.78, "density_g_per_cm3": 7.6, "volume_Å3_per_atom": 15.45, "magnetic_order": "antiferromagnetic", "kind_of_order_is_decided_in_this_method": false, "net_moment_μB_per_formula_unit": 0.0, "formation_energy_with_spin_orbit_eV_per_atom": -4.131, "band_gap_with_spin_orbit_eV": 0.64, "dimensions_of_bonding": 3, "is_polar": false, "nearest_neighbours_Å": {"Pu–F": 2.32, "Ba–F": 2.69}, "neighbours": {"Ba": "12 F at 2.69 to 3.02 Å [BaF₁₂ cuboctahedron]", "Pu": "8 F at 2.32 to 2.42 Å", "F1": "2 Pu at 2.32 and 2.38 Å (138° apart) and 1 Ba at 2.69 Å", "F2": "2 Pu at 2.36 and 2.39 Å (108° apart) and 1 Ba at 2.71 Å", "F3": "2 Pu at 2.40 and 2.42 Å (111° apart) and 2 Ba at 3.01 and 3.02 Å", "F4": "2 Pu at 2.39 and 2.42 Å (111° apart) and 2 Ba at 2.86 and 3.01 Å"}, "shortest_distances_of_other_pairs_Å": {"Pu–Pu": 3.85}, "lowest_mixture_of_other_formulas": [{"formula": "PuF3", "space_group": "P6_3cm", "share_of_atoms": 0.727, "formation_energy_eV_per_atom": -4.194, "structure_is_by_analogy": true}, {"formula": "BaF2", "space_group": "Fm-3m", "share_of_atoms": 0.273, "formation_energy_eV_per_atom": -4.183, "structure_is_from": "the Materials Project"}], "energy_above_that_mixture_meV_per_atom": 29}, "structure": {"cell": {"a": 4.395, "b": 6.456, "c": 6.629, "alpha": 112.73, "beta": 98.11, "gamma": 94.48}, "sites": [["Ba", "1a", 0, 0, 0], ["Pu", "2i", 0.476, 0.3245, 0.6769], ["F", "2i", 0.0068, 0.7467, 0.2414], ["F", "2i", 0.2121, 0.383, 0.3714], ["F", "2i", 0.425, 0.9452, 0.6677], ["F", "2i", 0.4308, 0.6828, 0.9575]], "relaxed_in": "r²SCAN", "before_relaxation": {"source": "a calculated one from the Alexandria database", "space_group": "C2/m", "cell": {"a": 7.294, "b": 10.976, "c": 4.447, "beta": 100.41}, "sites": [["Ba", "2a", 0, 0, 0], ["Pu", "4h", 0, 0.3242, 0.5], ["F", "4g", 0, 0.2506, 0], ["F", "4i", 0.378, 0, 0.2172], ["F", "8j", 0.1868, 0.1389, 0.5729]]}}, "notes_on_the_results": {"notes": ["The lowest orders lie so close that the rougher and the final runs rank them differently, so the kind of order isn't decided.", "The crystal's relaxation began in space group C2/m with 11 atoms in the primitive cell, and didn't keep that symmetry.", "Through its 12 F, Ba shares faces with 2 Ba and 4 Pu, edges with 4 Pu, and corners with 4 Pu. Through its 8 F, Pu shares faces with 2 Ba, edges with 2 Ba and 3 Pu, and corners with 2 Ba and 2 Pu.", "Another structure of this formula, one from Alexandria in space group C2/m, lies 4 meV per atom above the crystal, which counts as a tie, and has nearly the same volume."]}, "run_times": {"relaxation_and_ground_state": ["The learned potential PET-OMat, first guess at the structure, which DFT may not use (11 atoms): 13 s on 4 vCPUs (Intel Xeon).", "r²SCAN single point, 3 runs (11 atoms, spin-polarised): from 43 s (128 k-points, light settings) to 2.2 min (75 k-points) on 4 vCPUs, summing to 3.9 min.", "r²SCAN single point, 19 runs (spin-polarised): from 15 s (22 atoms, 4×4×4 k-mesh, light settings) to 9.3 min (22 atoms, 144 k-points) on 16 vCPUs, summing to 25 min.", "r²SCAN relaxation, 2 runs (spin-polarised): 78 s (11 atoms, 120 k-points, 6 steps) and 4.7 min (22 atoms, 56 k-points, 12 steps) on 16 vCPUs.", "r²SCAN single point with band energies, 3 runs (22 atoms, spin-polarised): from 56 s (36 k-points, bands at 13 k-points) to 83 s (144 k-points, bands at 214 k-points) on 16 vCPUs, summing to 3.5 min.", "r²SCAN+SOC single point with band energies, 2 runs (22 atoms, 36 k-points): 16 min (bands at 13 k-points) and 23 min (with a search for the band edges over many further k-points) on 16 vCPUs.", "Together these used 20 vCPU-hours."]}}